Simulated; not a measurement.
{"formula": "Rb2DyYSe4", "space_group": "P2/m", "property": "electric field gradients and quadrupole couplings", "method": {"name": "r²SCAN+rVV10", "program": "our DFT code", "known_error": "In our tests on 74 crystals, 83 quadrupole couplings of various elements lay typically 10% from the measured ones, and within 25% four times in five, though small ones can be far off."}, "notes": ["The gradients are for atoms at rest. Vzz is the tensor's principal value of largest size. A coupling is the size of eQVzz/h, for the isotope's tabulated quadrupole moment Q (Stone, IAEA, INDC(NDS)-0833, 2021). A site's number counts its element's sites in the structure's order.", "Any hyperfine field from the 4f moments of Dy is left out.", "The remaining notes are on the crystal's structure and ground state.", "Dy is calculated as trivalent, with its 4f electrons held in the core, so their moment and levels are left out. Its PAW file is pslibrary's, regenerated with an added f projector that was set by agreement with VASP.", "The gap in r²SCAN+rVV10 is usually too narrow, but the 4f levels that are left out, above all Pr's and Tb's, can really lie inside a wide gap, and make the real one narrower still."], "values": {"sites": {"Rb1": {"Vzz_1e21_V_per_m2": -5.56, "asymmetry": 0.0, "Vzz_axis": "at 45° to its shortest bond (to Se)", "isotope": "87Rb", "quadrupole_coupling_size_MHz": 17.9, "highest_NQR_line_MHz": 8.97}, "Rb2": {"Vzz_1e21_V_per_m2": -5.54, "asymmetry": 0.0, "Vzz_axis": "at 45° to its shortest bond (to Se)", "isotope": "87Rb", "quadrupole_coupling_size_MHz": 17.9, "highest_NQR_line_MHz": 8.95}, "Dy": {"Vzz_1e21_V_per_m2": null}, "Y": {"Vzz_1e21_V_per_m2": 1.31, "asymmetry": 0.03}, "Se1": {"Vzz_1e21_V_per_m2": -0.32, "asymmetry": 0.75}, "Se2": {"Vzz_1e21_V_per_m2": -0.32, "asymmetry": 0.23}}}, "structure": {"cell": {"a": 7.263, "b": 4.194, "c": 8.258, "beta": 107.05}, "sites": [["Rb", "1a", 0, 0, 0], ["Rb", "1e", 0.5, 0.5, 0], ["Dy", "1f", 0, 0.5, 0.5], ["Y", "1g", 0.5, 0, 0.5], ["Se", "2m", 0.2319, 0, 0.6974], ["Se", "2n", 0.2668, 0.5, 0.3024]], "relaxed_in": "r²SCAN+rVV10", "starting_structure": "a calculated one from the Alexandria database"}, "ground_state": {"method": "r²SCAN+rVV10", "program": "our DFT code", "energy_above_hull_meV_per_atom": 0, "magnetic_order_without_4f_moments": "none"}, "notes_on_the_results": {"notes": ["In 10²¹ V/m², Vzz comes out as +2.63 (asymmetry 0.01) at Dy. That isn't given as a value, since the 4f electrons are frozen as a round shell, which leaves out their own gradient."]}, "run_times": {"this_property": ["Our DFT code, r²SCAN+rVV10 single point with electric field gradients (8 atoms, 168 k-points): 37 s on 4 vCPUs (Intel Xeon)."]}}